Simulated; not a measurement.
{"formula": "CsGeBr3", "space_group": "R3m", "property": "relaxed structure and ground state", "method": {"name": "r²SCAN", "program": "dft", "in_general": "The crystal is relaxed with density functional theory in a plane-wave PAW code, using r²SCAN, a meta-GGA functional, with spin. DFT starts from a learned potential's guess (PET-MAD or PET-OMat) where that lies near the starting structure, and from the starting structure too where the guess goes far. A few collinear magnetic orders are tried wherever a moment survives, and the relaxation keeps the starting symmetry unless such an order lowers it. All this is at 0 K, for perfectly ordered crystals, without zero-point energy, spin–orbit coupling, a Hubbard U or long-range dispersion forces."}, "values": {"volume_Å3_per_atom": 36.71, "density_g_per_cm3": 4.03, "formation_energy_eV_per_atom": -1.242, "cohesive_energy_eV_per_atom": 2.95, "band_gap_eV": 1.57, "least_direct_gap_eV": 1.57, "magnetic_order": "none"}, "structure": {"cell": {"a": 7.94, "c": 10.085}, "sites": [["Cs", "3a", 0, 0, 0], ["Ge", "3a", 0, 0, 0.4749], ["Br", "9b", 0.1584, 0.8416, 0.3455]], "relaxed_in": "r²SCAN", "starting_structure": "a calculated one from the Materials Project", "before_relaxation": {"space_group": "R3m", "cell": {"a": 7.939, "c": 10.005}, "sites": [["Cs", "3a", 0, 0, 0], ["Ge", "3a", 0, 0, 0.4758], ["Br", "9b", 0.1589, 0.8411, 0.3452]]}}, "notes_on_the_results": {"notes": ["Relaxed CsGeBr₃: space group R3m, 5 atoms in the primitive cell, 36.71 Å³ per atom, 4.03 g/cm³", "Neighbours: Cs has 12 Br (6 at 3.97, 3 at 4.04 and 3 at 4.11 Å) [CsBr₁₂ cuboctahedron]. Ge has 6 Br (3 at 2.54 and 3 at 3.17 Å) [GeBr₃ trigonal pyramid]. Br has 2 Ge at 2.54 and 3.17 Å (170° apart) and 4 Cs (2 at 3.97, 1 at 4.04 and 1 at 4.11 Å).", "Formation energy: −1.242 eV per atom, from bcc Cs (space group Im-3m), Ge (space group Fd-3m) and solid Br₂ (space group Cmce).", "Magnetism: no moments survive from a start with parallel spins.", "Band gap (r²SCAN): 1.57 eV, direct, at the zone-boundary point k = (0, 0, 1.5). Here k is in the reciprocal axes of the conventional cell."]}, "run_times": {"this_calculation": ["r²SCAN single point (5 atoms, 54 k-points, spin-polarised): 6 s on 4 vCPUs (AMD EPYC).", "r²SCAN relaxation, 2 runs (5 atoms): 7 s (54 k-points, 7 steps) and 17 s (256 k-points, 6 steps) on 4 vCPUs (AMD EPYC).", "r²SCAN single point with band energies, 2 runs (5 atoms, 54 k-points): 5 s (bands at 16 k-points) and 8 s (bands at 51 k-points) on 4 vCPUs (AMD EPYC).", "Together these used 2.9 vCPU-minutes."]}}